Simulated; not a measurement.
{"material": "amorphous SiO₂/largely crystalline HfO₂ with an oxide layer of 50% La and 50% Pr", "family": "dipole layers between amorphous silica and largely crystalline hafnia", "design": {"dopant": "Pr", "codopant": "La", "share": 50}, "added_cations_1e14_per_cm2": {"La": 3.63, "Pr": 3.63}, "method": "Learned potentials made this structure. NEP89 quenched the two films, and PET-MAD relaxed them, and then, with every mass set to 25 u, melted the middle of the stack at 5000 K, held it at 3200 K for 4.5 ps, cooled it to 1400 K in 9 ps and then to 100 K, and relaxed it. r²SCAN in our DFT code at 500 eV (PAW, Γ point, dipole correction) then relaxed it for up to 12 steps, towards 0.12 eV/Å. Atoms tagged 0 stayed where the potentials put them, and those tagged 2 moved as one body. The undoped stacks' and crystalline oxides' values were calculated beforehand in our DFT code, with the same PAW files. A threshold shift is the vacuum step of a blank, which is the same stack with a layer of HfO₂, less this stack's. The learned potential is poor for open 4f shells, so it melted La in place of Pr, and only the DFT relaxation tells the two apart. There Pr is trivalent, with its 4f electrons held in the core, so their levels are left out of the gap.", "check_against_measurements": "This method missed its check: for six elements, differences between mean shifts were 0.32 V off, where 0.25 was allowed and predicting no change gives 0.44. That supports a large change's direction, and not its size. The other quantities are unchecked. No measured shift was compared for Pr.", "limits": "There is no silicon channel, gate metal or fixed charge, and the layer was put at the interface by hand. The potentials have no explicit long-range electrostatics. PET-MAD's energies favour large dipoles more than r²SCAN's do, so it probably exaggerates differences between layers. The slab's free faces can set its gap. The melt's height is fixed by an assumed volume for each oxide, which the added thickness mostly repeats.", "note": "This is one small glass. Its step scatters from glass to glass by 0.6 to 1.2 V, depending on the layer, so only the mean of many is a prediction. A state's shares are as our DFT code divides it among the atoms, and another division would give other shares.", "caution": "Some of these results are doubtful; see the notes after them.", "zero_of_the_shifts": "The blank only adds HfO₂ to HfO₂, which should shift nothing, yet its vacuum step lies 0.26 ± 0.05 V from that of the stack with no layer, for an unknown cause. So the zero of these shifts is unsure by about that much, and those from the blank were mostly more negative than the measured ones.", "threshold_shift_of_all_cells_V": {"mean": -0.665, "standard_error": 0.074, "cells": 126, "mean_from_the_stack_with_no_layer": -0.4}, "r2SCAN": {"vacuum_step_hafnia_less_silica_eV": -0.223, "slab_gap_eV": 3.065, "highest_filled_state_shares": {"O": 0.95, "Si": 0.0, "Hf": 0.03, "Pr": 0.01, "La": 0.01}, "lowest_empty_state_shares": {"O": 0.59, "Si": 0.37, "Hf": 0.0, "Pr": 0.01, "La": 0.03}, "threshold_shift_V": -1.27, "largest_force_left_eV_per_angstrom": 0.091, "dopants": {"La": {"effective_coordination_number": 5.7, "oxygen_bond_angstrom": 2.451, "share_of_its_oxygens_on_Si": 0.7, "share_of_its_oxygens_on_Hf": 0.35}, "Pr": {"effective_coordination_number": 5.25, "oxygen_bond_angstrom": 2.4, "share_of_its_oxygens_on_Si": 0.63, "share_of_its_oxygens_on_Hf": 0.42}}, "Si_O_Si_bridges": 38, "oxygens_on_one_Si": 19, "O_O_bonds": 0}, "HSE06_on_that_structure": {"vacuum_step_hafnia_less_silica_eV": -0.305, "slab_gap_eV": 4.046}, "structure_from_the_learned_potentials": {"cell_angstrom": [10.5, 10.5, 30.0], "elements": "O Si Si O O Si Si O O Si O O Si O O O O O Si O O O O O O O O O Si O O Si O O O Si Si O O O Si O O O Si O O Si O O Si Si Si O Si O O O O Si O O Si Si Si O Si Si O O O O Hf Hf O Hf Hf O O O Hf Hf O O O O O O O O O O Hf O O O Hf Hf Hf O O O O O O Hf O Hf O O O O O O O O O Hf Hf Hf O O O Hf O O O Hf O O Hf Hf Hf O O Hf O O Hf O O Hf O Hf O Pr La La La Pr O O O O Pr O O O O O O La Pr O", "tags": "10001011111010010011000010101010111011110000100001011100011010100010011012111211221212221212222112122111222112121122222121111112121121222211112211111111111111111111", "positions_angstrom": [[0.021, 0.202, 10.092], [2.773, 7.508, 6.365], [5.548, 6.995, 7.169], [3.584, 1.217, 8.11], [5.4, 8.012, 12.555], [3.217, 6.475, 8.875], [1.552, 7.403, 11.129], [2.744, 0.706, 15.026], [2.899, 1.064, 10.829], [5.864, 9.263, 13.431], [7.696, 2.611, 9.534], [2.497, 7.604, 7.964], [4.44, 0.852, 14.99], [8.548, 8.969, 6.207], [0.393, 4.509, 6.943], [0.746, 0.417, 12.706], [6.854, 7.806, 7.681], [10.115, 5.268, 9.306], [3.809, 1.483, 9.67], [8.589, 5.892, 15.057], [9.142, 8.653, 8.777], [6.147, 5.694, 6.407], [2.276, 0.732, 5.977], [8.913, 0.657, 7.744], [1.517, 8.48, 12.341], [10.33, 0.14, 5.6], [5.391, 0.397, 16.223], [8.212, 4.478, 7.651], [0.053, 1.16, 11.397], [4.796, 1.503, 5.827], [0.924, 6.059, 11.833], [2.027, 4.667, 6.897], [2.971, 6.842, 10.461], [8.967, 1.33, 11.83], [5.119, 2.249, 10.127], [0.05, 9.358, 9.197], [6.217, 3.39, 9.662], [4.444, 9.441, 18.55], [8.47, 10.241, 18.52], [7.823, 4.961, 12.757], [6.69, 4.342, 7.108], [7.545, 0.778, 5.483], [4.416, 7.71, 6.213], [2.776, 3.269, 6.487], [8.2, 10.387, 11.602], [5.593, 3.934, 8.25], [2.401, 5.958, 5.929], [9.656, 5.201, 7.759], [9.346, 6.672, 7.148], [7.002, 10.11, 12.59], [8.824, 0.057, 6.212], [1.545, 5.363, 13.252], [0.26, 9.334, 12.977], [0.771, 8.128, 9.947], [1.202, 10.078, 6.305], [2.55, 5.073, 8.385], [4.798, 6.534, 8.529], [9.37, 9.27, 12.024], [3.048, 4.743, 12.935], [6.364, 1.635, 6.24], [6.358, 4.576, 10.661], [6.475, 1.238, 7.823], [2.0, 1.578, 16.246], [3.366, 1.736, 6.594], [7.773, 1.135, 8.806], [0.888, 9.844, 7.895], [7.56, 4.822, 14.362], [8.456, 7.984, 7.473], [6.737, 3.186, 5.995], [1.574, 6.304, 14.521], [7.664, 0.052, 10.041], [1.851, 8.677, 5.711], [4.821, 8.57, 20.379], [4.541, 2.23, 24.091], [4.56, 2.441, 14.668], [8.021, 9.18, 20.189], [0.855, 8.759, 20.358], [2.79, 1.082, 24.515], [7.049, 7.73, 17.43], [2.353, 5.8, 17.084], [2.788, 10.147, 22.987], [6.293, 10.146, 22.986], [10.097, 6.614, 17.184], [4.54, 3.483, 22.509], [3.98, 1.559, 20.184], [6.293, 8.773, 24.456], [9.791, 8.772, 24.467], [8.052, 8.735, 22.504], [1.365, 6.927, 19.712], [2.788, 6.334, 24.516], [6.272, 9.992, 20.886], [4.541, 0.758, 22.7], [9.788, 4.892, 22.992], [8.04, 6.011, 22.696], [6.292, 1.081, 24.514], [6.626, 7.66, 19.954], [9.965, 6.048, 19.092], [4.54, 7.48, 24.088], [2.748, 5.595, 19.005], [1.032, 8.734, 22.504], [8.043, 3.485, 22.507], [9.835, 10.074, 20.87], [3.634, 8.688, 15.679], [6.279, 4.548, 17.131], [1.04, 0.762, 22.698], [2.787, 4.894, 22.994], [4.539, 6.008, 22.701], [0.822, 3.295, 20.431], [6.236, 4.697, 20.893], [6.292, 3.522, 24.462], [1.158, 9.682, 18.624], [8.042, 0.761, 22.695], [4.806, 6.77, 17.087], [8.117, 5.198, 18.946], [1.039, 3.483, 22.512], [2.786, 8.774, 24.455], [6.29, 6.333, 24.514], [8.042, 2.228, 24.089], [6.29, 4.895, 22.991], [4.736, 3.333, 20.294], [4.541, 8.733, 22.504], [9.161, 2.512, 17.465], [4.288, 6.749, 19.689], [6.156, 6.151, 18.451], [6.546, 2.602, 19.433], [2.813, 9.565, 20.765], [1.318, 1.608, 19.512], [8.042, 7.48, 24.087], [4.227, 4.246, 18.594], [9.786, 3.52, 24.465], [10.038, 1.003, 18.5], [2.946, 0.416, 19.026], [1.037, 7.482, 24.088], [2.729, 4.345, 20.773], [9.787, 6.329, 24.516], [9.791, 10.142, 22.989], [9.79, 1.077, 24.517], [1.038, 6.009, 22.7], [5.263, 8.739, 16.694], [9.494, 2.318, 20.103], [0.834, 4.452, 18.783], [7.974, 3.686, 20.321], [2.79, 3.523, 24.467], [1.039, 2.228, 24.094], [9.486, 7.742, 19.997], [5.342, 5.801, 12.311], [4.171, 4.686, 16.016], [6.924, 2.398, 16.996], [9.498, 4.335, 11.299], [10.214, 4.254, 16.031], [4.758, 10.445, 13.667], [0.617, 0.923, 16.707], [10.477, 8.928, 14.485], [5.959, 5.211, 14.447], [8.592, 7.977, 15.822], [0.682, 2.597, 11.229], [8.049, 3.435, 15.056], [9.834, 4.769, 20.892], [3.129, 1.577, 17.394], [6.473, 8.76, 14.878], [1.802, 3.043, 15.553], [2.414, 2.398, 13.132], [1.689, 7.908, 16.192], [0.501, 4.128, 13.434]]}, "structure_after_r2SCAN": {"cell_angstrom": [10.5, 10.5, 30.0], "elements": "O Si Si O O Si Si O O Si O O Si O O O O O Si O O O O O O O O O Si O O Si O O O Si Si O O O Si O O O Si O O Si O O Si Si Si O Si O O O O Si O O Si Si Si O Si Si O O O O Hf Hf O Hf Hf O O O Hf Hf O O O O O O O O O O Hf O O O Hf Hf Hf O O O O O O Hf O Hf O O O O O O O O O Hf Hf Hf O O O Hf O O O Hf O O Hf Hf Hf O O Hf O O Hf O O Hf O Hf O Pr La La La Pr O O O O Pr O O O O O O La Pr O", "tags": "10001011111010010011000010101010111011110000100001011100011010100010011012111211221212221212222112122111222112121122222121111112121121222211112211111111111111111111", "positions_angstrom": [[0.043, 0.219, 10.059], [2.773, 7.508, 6.365], [5.548, 6.995, 7.169], [3.584, 1.217, 8.11], [5.47, 8.146, 12.39], [3.217, 6.475, 8.875], [1.563, 7.46, 11.136], [2.746, 0.851, 14.902], [2.852, 1.06, 10.812], [5.883, 9.373, 13.32], [7.674, 2.621, 9.521], [2.497, 7.604, 7.964], [4.444, 0.971, 14.817], [8.548, 8.969, 6.207], [0.393, 4.509, 6.943], [0.788, 0.521, 12.655], [6.854, 7.806, 7.681], [10.115, 5.268, 9.306], [3.792, 1.445, 9.676], [8.541, 6.063, 14.98], [9.142, 8.653, 8.777], [6.147, 5.694, 6.407], [2.276, 0.732, 5.977], [8.913, 0.657, 7.744], [1.558, 8.566, 12.322], [10.33, 0.14, 5.6], [5.41, 0.553, 16.046], [8.212, 4.478, 7.651], [0.119, 1.23, 11.321], [4.796, 1.503, 5.827], [0.882, 6.159, 11.833], [2.027, 4.667, 6.897], [2.974, 6.857, 10.458], [9.03, 1.416, 11.758], [5.119, 2.187, 10.104], [0.05, 9.358, 9.197], [6.18, 3.366, 9.674], [4.485, 9.612, 18.393], [8.508, 10.421, 18.312], [7.808, 5.197, 12.65], [6.69, 4.342, 7.108], [7.545, 0.778, 5.483], [4.416, 7.71, 6.213], [2.776, 3.269, 6.487], [8.254, 10.471, 11.595], [5.593, 3.934, 8.25], [2.401, 5.958, 5.929], [9.656, 5.201, 7.759], [9.346, 6.672, 7.148], [7.057, 10.272, 12.594], [8.824, 0.057, 6.212], [1.444, 5.501, 13.284], [0.317, 9.452, 12.961], [0.782, 8.138, 9.934], [1.202, 10.078, 6.305], [2.55, 5.073, 8.385], [4.798, 6.534, 8.529], [9.414, 9.349, 12.035], [3.007, 5.013, 13.057], [6.364, 1.635, 6.24], [6.219, 4.539, 10.69], [6.475, 1.238, 7.823], [2.016, 1.736, 16.124], [3.366, 1.736, 6.594], [7.773, 1.135, 8.806], [0.888, 9.844, 7.895], [7.559, 4.986, 14.254], [8.456, 7.984, 7.473], [6.737, 3.186, 5.995], [1.193, 6.382, 14.568], [7.695, 0.062, 10.035], [1.851, 8.677, 5.711], [4.876, 8.754, 20.224], [4.587, 2.426, 23.91], [4.536, 2.547, 14.417], [8.057, 9.351, 19.993], [0.902, 8.949, 20.195], [2.836, 1.278, 24.334], [7.086, 7.956, 17.376], [2.443, 6.051, 16.969], [2.834, 10.343, 22.807], [6.339, 10.342, 22.805], [10.12, 6.814, 17.074], [4.587, 3.679, 22.328], [4.039, 1.738, 20.002], [6.339, 8.969, 24.275], [9.837, 8.968, 24.286], [8.098, 8.931, 22.324], [1.407, 7.11, 19.585], [2.834, 6.53, 24.336], [6.327, 10.186, 20.698], [4.587, 0.954, 22.519], [9.834, 5.088, 22.811], [8.086, 6.207, 22.516], [6.338, 1.277, 24.333], [6.665, 7.818, 19.866], [10.016, 6.236, 18.98], [4.586, 7.676, 23.907], [2.795, 5.792, 18.887], [1.078, 8.93, 22.324], [8.089, 3.681, 22.326], [9.879, 10.282, 20.658], [3.643, 8.776, 15.56], [6.334, 4.641, 17.018], [1.086, 0.958, 22.518], [2.833, 5.09, 22.814], [4.585, 6.204, 22.52], [0.881, 3.47, 20.254], [6.286, 4.904, 20.696], [6.338, 3.718, 24.281], [1.255, 9.784, 18.423], [8.089, 0.957, 22.515], [4.926, 6.878, 16.927], [8.178, 5.388, 18.787], [1.085, 3.679, 22.331], [2.832, 8.97, 24.275], [6.336, 6.529, 24.334], [8.089, 2.424, 23.909], [6.336, 5.091, 22.81], [4.795, 3.504, 20.132], [4.588, 8.929, 22.324], [9.232, 2.709, 17.347], [4.332, 6.942, 19.527], [6.222, 6.301, 18.338], [6.6, 2.774, 19.298], [2.85, 9.78, 20.608], [1.366, 1.761, 19.363], [8.088, 7.676, 23.906], [4.262, 4.432, 18.451], [9.832, 3.716, 24.285], [10.075, 1.178, 18.378], [3.004, 0.584, 18.862], [1.083, 7.678, 23.908], [2.772, 4.527, 20.618], [9.833, 6.525, 24.336], [9.837, 10.338, 22.809], [9.836, 1.273, 24.336], [1.084, 6.205, 22.52], [5.27, 8.868, 16.554], [9.551, 2.508, 19.961], [0.88, 4.636, 18.608], [8.028, 3.87, 20.155], [2.836, 3.719, 24.286], [1.086, 2.424, 23.913], [9.534, 7.934, 19.861], [5.296, 5.923, 12.274], [4.203, 4.796, 15.954], [7.02, 2.511, 16.842], [9.469, 4.36, 11.302], [10.24, 4.506, 15.914], [4.734, 10.51, 13.529], [0.653, 1.056, 16.594], [10.538, 9.102, 14.485], [5.95, 5.32, 14.352], [8.594, 8.14, 15.726], [0.716, 2.672, 11.11], [8.094, 3.588, 14.88], [9.887, 4.952, 20.722], [3.17, 1.774, 17.244], [6.486, 8.862, 14.764], [1.8, 3.207, 15.453], [2.42, 2.561, 13.078], [1.646, 8.104, 16.175], [0.475, 4.188, 13.348]]}, "notes_on_the_results": {"known_limit": "Where our DFT code holds a lanthanide's 4f shell in the core, it uses pslibrary's PAW files with an added f projector. That projector was set by agreement with VASP, so a repeat in VASP isn't wholly independent. "}, "run_times": ["melt and quench of 2 cells with the learned potential PET-MAD, 64 runs (164 atoms): 2,612 to 6,873 s each on 4 vCPUs (AMD EPYC, Intel Xeon).", "r²SCAN relaxation in our DFT code, 126 runs (164 atoms): 172 to 1,145 s each on 16 vCPUs (AMD EPYC, Intel Xeon).", "HSE06 single point in our DFT code, 4 runs (164 atoms): 485 to 807 s each on 16 vCPUs (AMD EPYC, Intel Xeon)."]}